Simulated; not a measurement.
{"formula": "Fe2O(CO3)2", "space_group": "P2_1/c", "property": "Bader charges", "method": {"name": "r²SCAN+U (U = 2.5 eV on Fe), with Bader's analysis of the density", "program": "our DFT code", "known_error": "In our tests on over 100 crystals, our DFT code's and VASP's mean charges of an element differed by 0.01 e in the median, and by about 0.3 e at most, in perchlorates, where our DFT code's match a calculation with all the electrons."}, "notes": ["Sites are numbered by element in the order of the structure's list, and are given only where an element's atoms differ by 0.05 e or more.", "A Bader charge is not an oxidation state: in a salt it's usually smaller, and in an alloy it also counts how the atoms share the space.", "Our own script averages the atoms' charges, and gives any maximum of the density on a bond between two like atoms of a non-metal or metalloid to those atoms.", "The remaining notes are on the crystal's structure and ground state.", "In our tests on oxides, the gap in r²SCAN with a U missed measured ones by 0.5 eV on average, and was about as often too wide as too narrow.", "r²SCAN+U can choose the wrong magnetic order, or give one to a crystal that really has none."], "caution": "The crystal's structure or ground state is in some doubt; see the notes after the results.", "values": {"mean_charges_e": {"Fe": 1.9, "C": 2.4, "O": -1.23}, "charges_of_unlike_sites_e": {"O1": -1.25, "O2": -1.1, "O3": -1.25, "O4": -1.27, "O5": -1.24, "O6": -1.23, "O7": -1.27}, "mean_basin_volumes_Å3": {"Fe": 9.9, "C": 3.3, "O": 17.4}}, "structure": {"cell": {"a": 8.509, "b": 8.162, "c": 11.503, "beta": 101.76}, "sites": [["Fe", "4e", 0.1601, 0.1163, 0.1121], ["Fe", "4e", 0.303, 0.562, 0.8755], ["C", "4e", 0.1777, 0.6439, 0.4372], ["C", "4e", 0.3523, 0.1116, 0.59], ["O", "4e", 0.0457, 0.7247, 0.4089], ["O", "4e", 0.1848, 0.5229, 0.7328], ["O", "4e", 0.2502, 0.0887, 0.4923], ["O", "4e", 0.1777, 0.0063, -0.0301], ["O", "4e", 0.3297, 0.2273, 0.6594], ["O", "4e", 0.3093, 0.7144, 0.4304], ["O", "4e", 0.4747, 0.4824, 0.1187]], "relaxed_in": "r²SCAN+U (U = 2.5 eV on Fe)", "starting_structure": "a calculated one from the Materials Project"}, "ground_state": {"method": "r²SCAN+U", "program": "our DFT code", "energy_above_hull_meV_per_atom": 90, "magnetic_order": "ferrimagnetic"}, "notes_on_the_results": {"notes": ["The basins leave out 24% of the cell, where the density is under 0.001 electrons per bohr³.", "The remaining notes are on the crystal's structure and ground state.", "The crystal's relaxation moved far from the starting structure.", "Its opposed Fe moments are equal, as in an antiferromagnet, and it counts as ferrimagnetic only because no symmetry relates their sites."]}, "run_times": {"this_property": ["Our DFT code, r²SCAN+U single point with Bader charges (44 atoms, 64 k-points, spin-polarised): 4.5 min on 16 vCPUs (Intel Xeon)."]}}